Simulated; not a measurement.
{"formula": "Mg7Si4O14(OH)2", "space_group": "C2", "property": "the elastic constants, and the bulk, shear and Young's moduli, in HSE06+D3", "method": {"name": "small strains in HSE06, starting from the crystal as relaxed in HSE06+D3", "program": "dft", "run_in": "HSE06+D3", "as_run": ["The DFT code strained the relaxed crystal in HSE06+D3. Its stresses are corrected for a coarse k-mesh by runs of r²SCAN+rVV10."], "by_quantity": ["elastic constant C₁₁, elastic constant C₁₂, elastic constant C₁₃, elastic constant C₃₃, elastic constant C₄₄, elastic constant C₆₆: HSE06+D3; in the model cell's axes, which needn't be the real crystal's"], "in_general": "The crystal is relaxed in HSE06, with D3 dispersion if its ground state is in HSE06+D3 or has layers, chains or molecules, and strained slightly along each independent direction, in its magnetic order. Each cell's atoms are relaxed on a coarse k-mesh, and r²SCAN's change of stress on a fine one corrects for that, except in magnetic, correlated or nearly gapless insulators. The moduli are Hill's means at 0 K. The DFT code relaxes the crystal and each strained cell's atoms, and gives the stresses. Our own scripts combine them and fit the constants.", "caveats": ["Real hydrous wadsleyite has its Mg vacancies mostly on one site, at random, with H on the O beside them. This is an ordered model of it."]}, "notes": ["The DFT code strained the relaxed crystal in HSE06+D3. Its stresses are corrected for a coarse k-mesh by runs of r²SCAN+rVV10."], "values": {"bulk_modulus_in_HSE06+D3_in_GPa": 155, "shear_modulus_in_HSE06+D3_in_GPa": 100, "Young's_modulus_in_HSE06+D3_in_GPa": 248}, "structure": {"cell": {"a": 10.101, "b": 11.498, "c": 5.621, "beta": 126.45}, "sites": [["Mg", "2a", 0, 0, 0], ["Mg", "2a", 0, 0.2676, 0], ["Mg", "2b", 0, -0.0081, 0.5], ["Mg", "4c", 0.2219, 0.6334, 0.9809], ["Mg", "4c", 0.2284, 0.3773, -0.0501], ["H", "4c", 0.0685, 0.1696, 0.4139], ["Si", "4c", 0.1368, 0.5042, 0.3815], ["Si", "4c", 0.1337, 0.7603, 0.3885], ["O", "4c", 0.0105, 0.3984, 0.2523], ["O", "4c", 0.0034, 0.8684, 0.2516], ["O", "4c", 0.0171, 0.1287, 0.766], ["O", "4c", 0.0334, 0.6318, 0.2856], ["O", "4c", 0.249, 0.5059, 0.2587], ["O", "4c", 0.2513, 0.5084, 0.744], ["O", "4c", 0.243, 0.7531, 0.2666], ["O", "4c", 0.2472, 0.7588, 0.7501]], "relaxed_in": "HSE06+D3", "starting_structure": "a guess, made by putting two H in place of one Mg in eight in wadsleyite from the Crystallography Open Database"}, "notes_on_the_results": {"notes": ["Elastic constants in GPa (atoms relaxed under strains of about 1%, x along a and y in the plane of a and b): C₁₁ = 280, C₁₂ = 72.7, C₁₃ = 95.8, C₂₂ = 315, C₂₃ = 80.4, C₃₃ = 303, C₄₄ = 97.6, C₅₅ = 102, C₆₆ = 91.6, C₁₅ = −21.2, C₂₅ = 12.3, C₃₅ = −14.1, C₄₆ = 1.8.", "A polycrystal, by Hill's mean: bulk modulus 155 GPa, shear modulus 100 GPa, Young's modulus 248 GPa, Poisson's ratio 0.23.", "Held at HSE06+D3's lattice and not its own, and with its atoms relaxed, r²SCAN+rVV10 gives a bulk modulus of 164 GPa and a shear modulus of 103 GPa."]}, "run_times": {"this_calculation": ["r²SCAN+rVV10 relaxation in a fixed cell for the elastic constants, 9 runs (29 atoms, 72 k-points): from 17 s to 72 s (both of those: 5 steps) on 16 vCPUs, summing to 5.4 min.", "HSE06+D3 relaxation in a fixed cell for the elastic constants, 8 runs (29 atoms, 12 k-points, 3 steps): 17 to 56 s each on 16 vCPUs, summing to 4.8 min.", "r²SCAN+rVV10 single point for the elastic constants, 8 runs (29 atoms, 12 k-points): 9 to 12 s each on 4 vCPUs (Intel Xeon), summing to 84 s.", "r²SCAN+rVV10 single point for the elastic constants, 8 runs (29 atoms, 72 k-points): 7 to 12 s each on 16 vCPUs, summing to 68 s.", "Together these used 3.1 vCPU-hours."]}}